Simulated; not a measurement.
{"title": "On fluorinated bixbyite In₂O₃(111), with 3.4 F per nm², SiBr₄ hands one Br to one In atom, and leaves with one of the surface's halogen atoms", "sort": "barrier of a ligand exchange", "process": "A model of a step in thermal atomic layer etching. Materials and reagents are varied systematically, so this pair needn't be a known or workable etch.", "equation": "F* + SiBr₄ → Br* + SiFBr₃", "notation": "A star marks what is bound to the surface. Each gas is the one written molecule, though some would condense or form dimers, as those of Al and Ga do strongly.", "surface": "fluorinated bixbyite In₂O₃(111), with 3.4 F per nm². The reacting atom is one of the top In atoms, chosen for its bonds to F. It starts with 3 O and 3 F as neighbours, of which no F is terminal. Only paths that hand the ligand to that atom were searched.", "series": [{"series": "On fluorides and fluorinated surfaces, SiBr₄ hands one Br to a metal atom, and leaves with one of the surface's halogen atoms", "what_changes": "the surface", "here": "fluorinated bixbyite In₂O₃(111), with 3.4 F per nm²"}, {"series": "On fluorinated bixbyite In₂O₃(111), with 3.4 F per nm², a reagent hands one Br to one In atom, and leaves with one of the surface's halogen atoms", "what_changes": "the reagent", "here": "SiBr₄"}, {"series": "On fluorinated bixbyite In₂O₃(111), with 3.4 F per nm², SiL₄ hands one L to one In atom, and leaves with one of the surface's halogen atoms", "what_changes": "the ligand L", "here": "Br"}], "method": {"slab": "The slab was cut from the bulk crystal, with 3 trilayers, of which the lowest is held. Some of the top layer's O were each exchanged for two F, at places that were sought with the learned potential PET-MAD and ranked in r²SCAN+rVV10. Its back has the same ending, which is held too. For this record DFT relaxed all but the 43 held atoms of the slab's 126 (In₄₈O₆₆F₁₂), in a periodic cell of 14.32 by 14.32 Å at 120° (1.78 nm²) that is 27.5 Å high.", "dft": "Plane-wave PAW DFT, with a cutoff of 570 eV (around which the plane waves fade out), a 2×2 mesh of k-points shifted from Γ by 0.5 and 0.5 of a step, Gaussian smearing of 0.02 eV and a dipole correction. Each gas is one molecule in a box, at the same cutoff. Structures were converged on r²SCAN+rVV10's own forces, to 0.03 eV/Å unless a doubt says otherwise, by our optimiser, in which a learned potential only chooses the next point. Each energy is then a single point with a search for lower electronic states, magnetic ones included. The values in HSE06-D3(BJ), rev-vdW-DF2, RPBE and ωB97M-V are such single points on r²SCAN+rVV10's structures, and not those methods' own minima or saddles. RPBE has no dispersion term, so can put a state that dispersion binds, as it does a large adsorbed molecule, far too high.", "search": "Paths were searched with the potential PET-MAD (PET-MAD-S 1.6, learned from r²SCAN without spin), with D3(BJ) added. From 48 choices of reacting atoms it relaxed 194 poses with the bonds half made, tried to climb from 34 of them to saddles, and drove the bonds from 20 other starts, and found 19 paths, repeats included. The choices were of these sorts: Si goes to a bridging F of the same In atom; Si goes to a bridging F that isn't bonded to that In atom. 3 of the lowest paths were then tried in DFT. The record gives one that runs downhill from the gas if there is one, and otherwise the lowest, preferring those without side reactions. Each saddle has a negative curvature in DFT, and was followed down on both sides. A lower path, or another reaction altogether, may exist. Any barrier between the gas and the path's start wasn't searched for in DFT. Where a path's products lie above its saddle, it was ranked mostly by their energy in the potential. The potential also searched for deeper bound states, from about 30 starts in which the ligand had already passed. By the potential, none was deep enough for its rise to the products to exceed the path's largest.", "zero_point_terms": "They are harmonic, from the vibrations of 14 atoms at and around the reacting bonds, with all the others held.", "warnings": "The optimiser's points go through the program's interface for dynamics, which can warn of a trajectory's energy whenever the search jumps to an unrelated structure. A real change of electronic state at a given structure shows against its single point, and is then listed as a doubt."}, "known_errors": ["This sort missed our check against the temperatures at which chlorosilanes begin to exchange Cl for F on fluoride powders, which tests only an order. Over 14 cases, the path's highest point over the free reagent in r²SCAN+rVV10 put 16 of 22 like pairs (73%) in the measured order, where the mark was 75% and chance gives 50%. No other reagent or sort of surface was tested. Si(CH₃)₄, which doesn't react, lay above SiCl₄ on 5 of the 5 fluorides that have both values, where the mark was 5 of 6. No single step's measured barrier was found.", "A search with twice the effort and another seed led DFT to a highest saddle or a product over 0.1 eV lower in 8 of 28 repeated cases (by up to 1.19 eV), and to another sort of outcome in 3. On bare oxides alone, it found a lower one in 4 of 7. A finer k-mesh changed 14 cases' energies by 0.003 eV on average (0.4% of their mean size), and by at most 0.01.", "Molecules and crystals passed our check of the changes between like cases, against measured or tabulated enthalpies, which include the vibrations that these energies lack. r²SCAN+rVV10's mean errors, with their shares of the enthalpies' mean size, were 0.17 eV (5%) for 19 sublimations of halides, 0.10 eV (9%) for 13 gaseous dimers and adducts, 0.31 eV (33%) for 9 gas reactions that each exchange two to four F for Cl (half of it from InF₃ alone) and 0.33 eV (35%) for 4 reactions that form gaseous acetylacetonates. In the first two groups its values mostly lie above the enthalpies. On r²SCAN+rVV10's structures the four shares were 4, 8, 50 and 52% in HSE06-D3(BJ); 11, 10, 39 and 46% in rev-vdW-DF2; 43, 42, 41 and 53% in RPBE; 4, 5, 35 and 24% in ωB97M-V.", "Energies are electronic ones, extrapolated to no smearing, with no zero-point, thermal or entropy terms and no spin–orbit coupling. They hold for this slab and coverage, and the slab's size wasn't varied for this case."], "doubts": ["Some of these results are doubtful; see the notes after them."], "reacting_bonds": {"site_and_mechanism": "Si goes to a bridging F of the same In atom", "bonds_to_form": ["Br130–In102", "Si127–F122"], "bonds_to_break": ["Si127–Br130"], "bonds_free_to_break_or_stay": ["F122–In102"]}, "outcome": "One saddle was found on the path.", "values": [{"quantity": "barrier", "definition": "The energy of the saddle less that of the adsorbed complex. The path itself starts 0.41 eV above the latter, and no barrier between those two was calculated.", "eV": {"HSE06-D3(BJ)": 1.18, "rev-vdW-DF2": 1.04, "RPBE": 1.08, "ωB97M-V": 1.11}, "zero_point_term_to_add_eV": {"r²SCAN+rVV10": -0.02}}, {"quantity": "saddle's energy from the gas", "definition": "The energy of the saddle less that of the reactants apart. It's negative where the saddle lies below the gas's level.", "eV": {"r²SCAN+rVV10": 0.15, "HSE06-D3(BJ)": -0.04, "rev-vdW-DF2": 0.35, "RPBE": 1.66, "ωB97M-V": 0.11}, "agreement": "The slab's 4 methods with dispersion disagree on the sign, and span 0.39 eV, at least twice the size of r²SCAN+rVV10's value. RPBE, without dispersion, has the same sign as r²SCAN+rVV10.", "zero_point_term_to_add_eV": {"r²SCAN+rVV10": 0.01}}, {"quantity": "reverse barrier", "definition": "The energy of the saddle less that of the path's end.", "eV": {"r²SCAN+rVV10": 1.86, "HSE06-D3(BJ)": 1.88, "rev-vdW-DF2": 1.79, "RPBE": 2.04, "ωB97M-V": 1.87}, "agreement": "The slab's 4 methods with dispersion span 0.09 eV, or 5% of r²SCAN+rVV10's value.", "zero_point_term_to_add_eV": {"r²SCAN+rVV10": -0.03}}, {"quantity": "largest rise", "definition": "Each method's own largest rise from one state to a later one, between the reactants and the products, among the states that it calculated. In r²SCAN+rVV10 it's from the adsorbed complex to the saddle.", "eV": {"HSE06-D3(BJ)": 1.18, "rev-vdW-DF2": 1.04, "RPBE": 1.66, "ωB97M-V": 1.11}, "zero_point_term_to_add_eV": {"r²SCAN+rVV10": -0.02}}, {"quantity": "adsorption energy", "definition": "The energy of the adsorbed complex less that of the reactants apart. It's negative where the gas binds. That state is a chemically bound adduct, with Si127–F125 formed. Only places near the reacting sites were searched.", "eV": {"HSE06-D3(BJ)": -1.22, "rev-vdW-DF2": -0.7, "RPBE": 0.57, "ωB97M-V": -1.0}, "zero_point_term_to_add_eV": {"r²SCAN+rVV10": 0.03}}, {"quantity": "reaction energy", "definition": "The energy of the products apart less that of the reactants apart. It's negative where the step releases energy. The surface after was relaxed from this path's end, and may not be in its lowest form.", "eV": {"r²SCAN+rVV10": -1.12, "HSE06-D3(BJ)": -1.22, "rev-vdW-DF2": -1.02, "RPBE": -0.77, "ωB97M-V": -1.14}, "agreement": "The slab's 4 methods with dispersion agree on the sign, and span 0.20 eV, or 18% of r²SCAN+rVV10's value. RPBE, without dispersion, has the same sign as r²SCAN+rVV10.", "zero_point_term_to_add_eV": {"r²SCAN+rVV10": 0.02}}, {"quantity": "reaction energy before anything leaves", "definition": "The energy of the path's end less that of the reactants apart.", "eV": {"r²SCAN+rVV10": -1.71, "HSE06-D3(BJ)": -1.92, "rev-vdW-DF2": -1.44, "RPBE": -0.38, "ωB97M-V": -1.76}, "agreement": "The slab's 4 methods with dispersion agree on the sign, and span 0.48 eV, or 28% of r²SCAN+rVV10's value. RPBE, without dispersion, has the same sign as r²SCAN+rVV10.", "zero_point_term_to_add_eV": {"r²SCAN+rVV10": 0.03}}, {"quantity": "desorption energy of what leaves", "definition": "The energy of the products apart less that of the path's end. It includes the surface's relaxation afterwards, and no barrier to it was searched for.", "eV": {"r²SCAN+rVV10": 0.59, "HSE06-D3(BJ)": 0.7, "rev-vdW-DF2": 0.42, "RPBE": -0.39, "ωB97M-V": 0.62}, "agreement": "The slab's 4 methods with dispersion agree on the sign, and span 0.28 eV, or 47% of r²SCAN+rVV10's value. RPBE, without dispersion, has the opposite sign to r²SCAN+rVV10.", "zero_point_term_to_add_eV": {"r²SCAN+rVV10": -0.01}}], "rate_constants": {"about": "log₁₀ of rates in s⁻¹ over one saddle at one site, by harmonic transition-state theory. Each takes its method's energies, and r²SCAN+rVV10's quantum vibrations of the atoms that the zero-point terms cover, with those under 50 cm⁻¹ raised to that. The spread is that of the methods with dispersion. It isn't the whole error, since tunnelling, other paths, anharmonic motion and the other atoms' entropy are left out. None is given where a barrier is too low for the theory, or from a molecule that the method binds by under 3kT. They haven't been checked against measurements, and aren't rates of growth or etching.", "tables": [{"of": "From the gas over the saddle. It's for a free site and an ideal gas at 1 Torr, and holds while adsorbed molecules mostly desorb again. None is given where they would mostly fill the site.", "rates": [{"celsius": 150, "log10_per_second": {"r²SCAN+rVV10": -2.2, "HSE06-D3(BJ)": null, "rev-vdW-DF2": -4.5, "RPBE": -20.1, "ωB97M-V": -1.7}}, {"celsius": 250, "log10_per_second": {"r²SCAN+rVV10": -1.6, "HSE06-D3(BJ)": 0.2, "rev-vdW-DF2": -3.6, "RPBE": -16.2, "ωB97M-V": -1.3}, "spread_in_decades": 3.8}, {"celsius": 350, "log10_per_second": {"r²SCAN+rVV10": -1.3, "HSE06-D3(BJ)": 0.3, "rev-vdW-DF2": -2.9, "RPBE": -13.4, "ωB97M-V": -0.9}, "spread_in_decades": 3.2}]}, {"of": "From the adsorbed complex over the saddle. The molecule can desorb instead, so this doesn't rank gases by how readily they react.", "rates": [{"celsius": 150, "log10_per_second": {"r²SCAN+rVV10": -0.6, "HSE06-D3(BJ)": -0.9, "rev-vdW-DF2": 0.7, "RPBE": null, "ωB97M-V": -0.1}, "spread_in_decades": 1.6}, {"celsius": 250, "log10_per_second": {"r²SCAN+rVV10": 2.0, "HSE06-D3(BJ)": 1.8, "rev-vdW-DF2": 3.1, "RPBE": null, "ωB97M-V": 2.4}, "spread_in_decades": 1.3}, {"celsius": 350, "log10_per_second": {"r²SCAN+rVV10": 3.8, "HSE06-D3(BJ)": 3.6, "rev-vdW-DF2": 4.7, "RPBE": null, "ωB97M-V": 4.2}, "spread_in_decades": 1.1}]}, {"of": "Backwards from the path's end over the saddle. The molecule can desorb instead, so this doesn't rank gases by how readily they react.", "rates": [{"celsius": 150, "log10_per_second": {"r²SCAN+rVV10": -9.7, "HSE06-D3(BJ)": -10.0, "rev-vdW-DF2": -8.8, "RPBE": null, "ωB97M-V": -9.8}, "spread_in_decades": 1.2}, {"celsius": 250, "log10_per_second": {"r²SCAN+rVV10": -5.5, "HSE06-D3(BJ)": -5.7, "rev-vdW-DF2": -4.8, "RPBE": null, "ωB97M-V": -5.6}, "spread_in_decades": 0.9}, {"celsius": 350, "log10_per_second": {"r²SCAN+rVV10": -2.6, "HSE06-D3(BJ)": -2.8, "rev-vdW-DF2": -2.1, "RPBE": null, "ωB97M-V": -2.8}, "spread_in_decades": 0.7}]}]}, "states": {"about": "All of these are r²SCAN+rVV10's, unless a key names another method. An atom's number is its place in the cell, and a bonded neighbour is any atom within about 1.3 times the sum of the covalent radii, which at a saddle can be a mere contact. Energies count from the surface before the step, with any arriving gas far away. An imaginary wavenumber is from DFT's curvature along a direction that the optimiser's model gave, so its size is a lower limit. A slab's gap and edges are those of the whole thin slab at its k-points, surface states and underside included, so they aren't the material's own. Those points omit Γ, so they can overstate even the slab's gap, and serve only to compare states. Where a molecule has no bound empty level, its LUMO is a state of its box. The dipole is the whole cell's, and is positive where its positive end is on top.", "in_order": [{"state": "the surface before the step", "is": "a minimum", "lengths_Å": {"F122–In102": 2.22}, "bonded_neighbours_Å": {"In102": "O85 2.11, O86 2.11, O84 2.11, F122 2.22, F123 2.22, F121 2.22", "F122": "In102 2.22, In111 2.29, In101 2.45"}, "bader_charges_e": {"In102": 2.03, "F122": -0.78}, "gap_eV": {"r²SCAN+rVV10": 1.99, "HSE06-D3(BJ)": 2.96}, "band_edges_from_the_vacuum_eV": {"r²SCAN+rVV10": {"highest_filled": -7.25, "lowest_empty": -5.26}, "HSE06-D3(BJ)": {"highest_filled": -7.94, "lowest_empty": -4.98}}, "dipole_e_Å": 0.04}, {"state": "the arriving gas", "is": "a molecule of SiBr₄", "lengths_Å": {"Si127–Br130": 2.19}, "bonded_neighbours_Å": {"Si127": "Br130 2.19, Br129 2.19, Br128 2.19, Br131 2.19", "Br130": "Si127 2.19"}, "bader_charges_e": {"Si127": 2.72, "Br130": -0.68}, "homo_lumo_gap_eV": {"r²SCAN+rVV10": 5.37, "HSE06-D3(BJ)": 6.11}}, {"state": "the adsorbed complex", "is": "a minimum off the path, the lowest that was found with the gas whole, which may lie at another site", "lengths_Å": {"Si127–Br130": 2.23, "Si127–F125": 1.73, "Br129–In105": 2.88}, "bonded_neighbours_Å": {"In105": "O113 2.10, O87 2.14, O78 2.18, O116 2.19, O95 2.27, Br129 2.88", "F125": "Si127 1.73, In96 2.54", "Si127": "F125 1.73, Br130 2.23, Br128 2.29, Br129 2.33, Br131 2.34", "Br129": "Si127 2.33, In105 2.88", "Br130": "Si127 2.23"}, "bader_charges_e": {"In105": 1.92, "F125": -0.9, "Si127": 2.76, "Br129": -0.62, "Br130": -0.66, "sum over the atoms from the gas": 0.19}, "gap_eV": {"r²SCAN+rVV10": 1.7, "HSE06-D3(BJ)": 2.48}, "dipole_e_Å": -0.27, "other_bonds_since_the_reactants": "In96–F125, In96–Br131, In105–Br129 and F125–Si127 formed, and In105–F125 and In109–F125 parted"}, {"state": "the path's start", "is": "a minimum", "energy_eV": -0.6, "lengths_Å": {"Br130–In102": 4.69, "Si127–F122": 3.3, "Si127–Br130": 2.2, "F122–In102": 2.2}}, {"state": "the saddle", "is": "a saddle", "energy_eV": 0.15, "lengths_Å": {"Br130–In102": 3.89, "Si127–F122": 1.97, "Si127–Br130": 2.31, "F122–In102": 2.37}, "angles_deg": {"Si127–Br130–In102": 77, "F122–In102–Br130": 44, "Br130–Si127–F122": 79, "In102–F122–Si127": 137}, "imaginary_wavenumber_per_cm": 65, "bonded_neighbours_Å": {"In102": "O84 2.10, O86 2.10, O85 2.10, F123 2.19, F121 2.20, F122 2.37", "F122": "Si127 1.97, In102 2.37, In101 2.42", "Si127": "F122 1.97, Br129 2.21, Br131 2.24, Br128 2.27, Br130 2.31", "Br130": "Si127 2.31, In111 2.86"}, "bader_charges_e": {"In102": 2.01, "F122": -0.87, "Si127": 2.72, "Br130": -0.58}, "gap_eV": {"r²SCAN+rVV10": 1.75, "HSE06-D3(BJ)": 2.51}, "dipole_e_Å": -0.21, "other_bonds_since_the_reactants": "In111–Br130 formed, and In111–F122 parted"}, {"state": "the path's end", "is": "a minimum", "energy_eV": -1.71, "lengths_Å": {"Br130–In102": 2.74, "Si127–F122": 1.59, "Si127–Br130": 4.27, "F122–In102": 4.43}, "bonded_neighbours_Å": {"In102": "O84 2.09, O86 2.11, O85 2.12, F123 2.24, F121 2.24, Br130 2.74", "F122": "Si127 1.59", "Si127": "F122 1.59, Br129 2.18, Br128 2.18, Br131 2.19", "Br130": "In111 2.73, In102 2.74, In101 2.99"}, "bader_charges_e": {"In102": 1.94, "F122": -0.87, "Si127": 2.93, "Br130": -0.54}, "gap_eV": {"r²SCAN+rVV10": 2.03, "HSE06-D3(BJ)": 2.99}, "dipole_e_Å": 0.26, "other_bonds_since_the_reactants": "In101–Br130 and In111–Br130 formed, and In101–F122 and In111–F122 parted"}, {"state": "the surface after the step", "is": "a minimum", "lengths_Å": {"Br130–In102": 2.75}, "bonded_neighbours_Å": {"In102": "O84 2.09, O86 2.11, O85 2.12, F121 2.24, F123 2.24, Br130 2.75", "Br130": "In111 2.75, In102 2.75, In101 2.96"}, "bader_charges_e": {"In102": 1.94, "Br130": -0.53}, "gap_eV": {"r²SCAN+rVV10": 2.02, "HSE06-D3(BJ)": 2.98}, "band_edges_from_the_vacuum_eV": {"r²SCAN+rVV10": {"highest_filled": -7.23, "lowest_empty": -5.21}, "HSE06-D3(BJ)": {"highest_filled": -7.92, "lowest_empty": -4.94}}, "dipole_e_Å": 0.07, "other_bonds_since_the_reactants": "In101–Br130 and In111–Br130 formed"}, {"state": "the leaving gas", "is": "a molecule of SiBr₃F", "lengths_Å": {"Si127–F122": 1.58}, "bonded_neighbours_Å": {"F122": "Si127 1.58", "Si127": "F122 1.58, Br129 2.18, Br128 2.18, Br131 2.18"}, "bader_charges_e": {"F122": -0.86, "Si127": 2.94}, "homo_lumo_gap_eV": {"r²SCAN+rVV10": 5.86, "HSE06-D3(BJ)": 6.57}}]}, "structures": {"about": "Positions in Å of the reacting groups and the atoms that hold them, with the vacuum along +z. The minima and saddles are r²SCAN+rVV10's. The slab is periodic in its plane, so two bonded atoms may be printed a cell apart.", "the path's start": "O84 15.99 0.97 12.29; O85 14.34 -1.93 12.29; O86 12.65 0.96 12.31; In101 12.53 -3.00 13.12; In102 14.33 0.00 13.15; In111 10.83 0.19 13.47; F121 14.39 1.88 14.33; F122 12.70 -0.93 14.29; F123 15.97 -0.98 14.30; Si127 12.27 -1.14 17.55; Br128 11.86 -1.26 19.70; Br129 11.31 -2.84 16.53; Br130 11.45 0.75 16.77; Br131 14.43 -1.20 17.20", "the path's end": "O84 15.99 0.99 12.29; O85 14.31 -1.91 12.33; O86 12.66 0.94 12.33; In101 12.52 -3.05 13.09; In102 14.36 0.03 13.18; In111 10.79 0.20 13.47; F121 14.42 1.95 14.33; F122 15.16 -2.98 16.33; F123 16.02 -0.96 14.30; Si127 14.52 -4.10 17.24; Br128 15.16 -3.66 19.28; Br129 12.35 -4.07 17.08; Br130 12.67 -0.88 15.14; Br131 15.30 -6.06 16.62"}, "notes_on_the_results": {"doubts": ["The path's start lies 0.41 eV above the adsorbed complex. No path up to it was converged, so a higher saddle may lie there.", "Another proposed path, which might be lower, came to nothing in DFT. What stays took another site.", "In the adsorbed complex, from which the barrier counts, the gas is bonded to In96, In105 and F125 and not to the reacting site. In r²SCAN+rVV10 0.41 eV of that value is its move from there to the path's start."]}, "run_times": ["search for a molecule's low forms with the learned potential OrbMol-v2, 2 runs (5 atoms): 10 to 11 s each on 8 vCPUs (AMD EPYC, Intel Xeon).", "search for the step's paths with the learned potential PET-MAD and D3(BJ) (131 atoms): 5,843 s on 16 vCPUs (AMD EPYC).", "r²SCAN+rVV10 relaxation, with the learned potential PET-MAD choosing the steps, 6 runs (126 to 131 atoms): 103 to 366 s each on 16 vCPUs (AMD EPYC, Intel Xeon).", "r²SCAN+rVV10 single point, with a search for lower electronic states, 9 runs (126 to 131 atoms): 194 to 568 s each on 16 vCPUs (AMD EPYC, Intel Xeon).", "r²SCAN+rVV10 relaxation of a molecule in the DFT code, with the learned potential PET-MAD choosing the steps, 3 runs (5 atoms): 20 to 26 s each on 8 vCPUs (AMD EPYC, Intel Xeon).", "r²SCAN+rVV10 single point of a molecule in the DFT code, with a search for lower electronic states, 5 runs (5 atoms): 25 to 41 s each on 8 vCPUs (AMD EPYC, AMD EPYC 9755, Intel Xeon).", "r²SCAN+rVV10 search for saddles and their ends in the DFT code, with the learned potential PET-MAD choosing the steps (131 atoms): 15,324 s on 16 vCPUs (Intel Xeon).", "rev-vdW-DF2 single point of a molecule in the DFT code, with a search for lower electronic states, 4 runs (5 atoms): 20 to 42 s each on 8 vCPUs (AMD EPYC, AMD EPYC 9755, Intel Xeon).", "RPBE single point of a molecule in the DFT code, with a search for lower electronic states, 4 runs (5 atoms): 10 to 26 s each on 8 vCPUs (AMD EPYC, Intel Xeon).", "HSE06-D3(BJ) single point of a molecule in the DFT code, with a search for lower electronic states, 2 runs (5 atoms): 27 s each on 8 vCPUs (AMD EPYC 9755, Intel Xeon).", "ωB97M-V single point of a molecule in the DFT code, with a search for lower electronic states, 2 runs (5 atoms): 99 to 133 s each on 8 vCPUs (Intel Xeon).", "rev-vdW-DF2 single point, with a search for lower electronic states, 2 runs (126 atoms): 174 to 227 s each on 16 vCPUs (AMD EPYC, Intel Xeon).", "RPBE single point, with a search for lower electronic states, 2 runs (126 atoms): 143 to 152 s each on 16 vCPUs (AMD EPYC).", "HSE06-D3(BJ) single point, with a search for lower electronic states, 2 runs (126 atoms): 30 to 31 s each on one H200.", "ωB97M-V single point, with a search for lower electronic states, 2 runs (126 atoms): 99 to 101 s each on one H200.", "rev-vdW-DF2 single points on 4 structures in the DFT code, with a search for lower electronic states (131 atoms): 1,420 s on 16 vCPUs (AMD EPYC 9755).", "RPBE single points on 4 structures in the DFT code, with a search for lower electronic states (131 atoms): 795 s on 16 vCPUs (Intel Xeon).", "HSE06-D3(BJ) single points on 4 structures in the DFT code, with a search for lower electronic states (131 atoms): 150 s on one H100.", "ωB97M-V single points on 4 structures in the DFT code, with a search for lower electronic states (131 atoms): 446 s on one H100.", "r²SCAN+rVV10 force constants by finite differences in the DFT code, 5 runs (126 to 131 atoms): 2,407 to 5,100 s each on 16 vCPUs (AMD EPYC, AMD EPYC 9755, Intel Xeon).", "r²SCAN+rVV10 force constants by finite differences in the DFT code, 2 runs (5 atoms): 154 to 205 s each on 8 vCPUs (Intel Xeon).", "search for bound states with the learned potential PET-MAD and D3(BJ) (131 atoms): 313 s on 16 vCPUs (Intel Xeon).", "search for low forms with the learned potential PET-MAD and D3(BJ) (126 atoms): 980 s on 16 vCPUs (AMD EPYC).", "r²SCAN+rVV10 relaxation of a molecule in the DFT code, with the learned potential OrbMol-v2 choosing the steps, 2 runs (5 atoms): 16 to 17 s each on 16 vCPUs (AMD EPYC).", "HSE06-D3(BJ) single point of a molecule in the DFT code, with a search for lower electronic states, 2 runs (5 atoms): 11 s each on one H200.", "ωB97M-V single point of a molecule in the DFT code, with a search for lower electronic states (5 atoms): 17 s on one H100.", "ωB97M-V single point of a molecule in the DFT code, with a search for lower electronic states (5 atoms): 17 s on one H200."]}